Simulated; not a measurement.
{"compound": "Hf2(C8H20N2Si)4", "formula": "C32H80Hf2N8Si4", "g_per_mol": 1046.4, "ligands_with_charges_guessed_from_their_bond_lengths": {"C8H20N2Si": "CC(C)[N-][Si](C)(C)[N-]C(C)C, bound 2 by 2 N, 2 by 2 N to 2 metal atoms in the start"}, "crystal": "This packing is hypothetical. The start is the measured structure of Zr2(C8H20N2Si)4 (at 293 K, Passarelli et al., 2003, doi:10.1039/b212705a; COD 7012648), with its Zr replaced by Hf. A real crystal of the compound, if there is one, may pack or join in another way, which would probably make it less volatile. As it's used here, it's in P2_1/c and is made of molecules, with 4 C32H80Hf2N8Si4 in a primitive cell.", "method": "Plane-wave PAW DFT in VASP 6.6.1, at 520 eV, without spin–orbit coupling. rev-vdW-DF2 relaxed the crystal, with its cell and in its starting symmetry unless a mode at Γ proved clearly unstable, and the free molecule. r²SCAN-D4, r²SCAN+rVV10 and, in all but the dearest crystals, PBE0-D4 are single points on those structures. The compound is taken to stay this crystal and to evaporate whole: melting, other crystal forms, the loss of a ligand and decomposition weren't calculated, so a value doesn't show that it can be sublimed. Each molecule is in a cube that keeps it over 9 Å from its images, with a dipole correction. The crystal's k-mesh is 2×2×1 for its energies, in a primitive cell of 9.8×10.2×46.4 Å, and repeats over at least 10.5 Å for its relaxation. This crystal has no PBE0-D4, as it would probably have taken over 10 hours on the one machine of 32 CPUs that a run has. No other size of molecule was tried in the vapour. Its vibrations weren't calculated, so it has no vapour pressure, and the crystal's stability is untested.", "known_errors": ["In a check against measurements, rev-vdW-DF2 met our marks for enthalpies and temperatures, but missed our mark for changes between like compounds. They're mostly halides, carbonyls, cyclopentadienyls and β-diketonates, with no amide or alkoxide. Some vibrations, single points and gases' shapes were redone after its first scores.", "On 69 measured crystals the enthalpy's mean error was 13% in rev-vdW-DF2, 13% in r²SCAN-D4, 19% in r²SCAN+rVV10 and 11% in PBE0-D4, with biases of +8%, +3%, +17% and +3%. Part of that is the measurements', as two of one compound differ by 13% on average, in the 39 that have several. In rev-vdW-DF2 the change between 92 like pairs was off by 14 kJ/mol (81% of its mean size), with the right sign in 40 of the 53 changes of 10 kJ/mol or more.", "On 29, the kelvins at which a measured pressure is reached were off by 8%, 12%, 8% and 12%, in that order of methods, and the pressures by a mean 1.0, 1.6, 1.0 and 1.7 powers of ten. For the 16 metal-organics, hypothetical packings included, log10 of the calculated pressure over the measured one averaged +1.2, +1.9, +0.1 and +2.4, and 9 M(acac)3's entropies of sublimation were 12 to 20% too high, which r²SCAN+rVV10's high enthalpies offset.", "Hypothetical packings were off by 24% in 25 enthalpies and 15% in 6 temperatures, in rev-vdW-DF2. The worst temperature, ZrBr4's, was off by -44%.", "A second DFT program, our DFT code, repeated 44 early crystals' static energies on the same structures. It differed by a mean 1.5% in r²SCAN+rVV10, but was always lower in rev-vdW-DF2: by 4 to 7% for compounds with carbon, and by up to 18% for halides.", "In small crystals, 680 eV (six tested) or finer grids (five) moved the static energies by 0.6% at most. Another 3 Å on the least vacuum and the mesh's least repeat (eleven) moved them by up to 0.3%, or 2% in SbI3. A larger cell for the vibrations moved six crystals' entropies by up to 1.6%, and their lowest optical modes by up to 7%, but in 39 whose first cell had forces of over 0.04 eV/Å it moved the entropy by up to 6%, and in 17 of those a low mode by 10 to 58%. ", "For a random 30 early molecules of over 35 atoms, a longer search of the gas's shapes, from another seed, gained at most 0.6 kJ/mol (0.3% of the static energy). "], "spin": {"net_unpaired_electrons": "0", "about": "No other spin of the crystal's own molecule was calculated. The monomer's spin was chosen separately."}, "sublimation": [{"change": "Hf2(C8H20N2Si)4, crystal → Hf2(C8H20N2Si)4, gas", "static_energy_kJ_per_mol": {"rev-vdW-DF2": 193.2, "r²SCAN-D4": 163.7, "r²SCAN+rVV10": 199.0, "range": "35.3 kJ/mol, 19% of their mean size"}, "enthalpy_at_298_K_kJ_per_mol_guessed_as_2RT_less": {"rev-vdW-DF2": 188.2, "r²SCAN-D4": 158.7, "r²SCAN+rVV10": 194.0, "range": "35.3 kJ/mol, 20% of their mean size"}}, {"change": "1/2 Hf2(C8H20N2Si)4, crystal → HfC16H40N4Si2 (the monomer), gas", "static_energy_kJ_per_mol": {"rev-vdW-DF2": 179.0, "r²SCAN-D4": 164.8, "r²SCAN+rVV10": 189.9, "range": "25.1 kJ/mol, 14% of their mean size"}, "enthalpy_at_298_K_kJ_per_mol_guessed_as_2RT_less": {"rev-vdW-DF2": 174.1, "r²SCAN-D4": 159.8, "r²SCAN+rVV10": 184.9, "range": "25.1 kJ/mol, 15% of their mean size"}}], "parts_of_the_first_static_energy_kJ_per_mol": {"parting_the_rigid_molecules_in_rev-vdW-DF2": 202.4, "their_relaxing_in_the_gas_in_rev-vdW-DF2": -9.2, "the_D4_term_of_r²SCAN-D4": 128.1}, "in_rev-vdW-DF2": {"mean_bonds_Å": {"relaxed_crystal": {"Hf–N": 2.182, "Hf to Hf (bridged, and perhaps no bond)": 3.487}, "gas": {"Hf–N": 2.183, "Hf to Hf (bridged, and perhaps no bond)": 3.519}}, "crystal": {"density_g_per_cm3": 1.593, "short_contacts_between_molecules_Å": {"H···H": 2.02, "C···H": 2.73, "C···C": 3.5}, "space_group": "P2_1/c", "hall_symbol": "-P 2ybc", "cell_Å_and_degrees": [9.754, 46.375, 11.527, 90.0, 123.18, 90.0], "fractional_sites": "Hf 0.0042 0.8412 0.0735; Hf 0.1021 0.9079 0.2405; Si 0.8414 0.7914 0.9200; Si 0.0460 0.9593 0.3354; Si 0.2046 0.8401 0.3784; Si 0.1787 0.9004 0.0239; N 0.8014 0.8157 0.0157; N 0.0069 0.8116 0.9420; N 0.1975 0.9323 0.4182; N 0.9385 0.9415 0.1742; N 0.2325 0.8311 0.2469; N 0.2799 0.9114 0.1956; N 0.0370 0.8643 0.2793; N 0.0000 0.8855 0.0056; C 0.6630 0.7881 0.1113; C 0.4948 0.8145 0.8857; C 0.0294 0.8118 0.7359; C 0.1603 0.7720 0.9113; C 0.2871 0.9277 0.6685; C 0.4361 0.9613 0.6053; C 0.8444 0.9793 0.9915; C 0.6537 0.9616 0.0583; C 0.3726 0.7831 0.3097; C 0.5331 0.8286 0.3467; C 0.5644 0.9153 0.4023; C 0.4250 0.9584 0.2492; C 0.7583 0.8809 0.2171; C 0.9726 0.8719 0.4632; C 0.6938 0.8858 0.8741; C 0.8303 0.8790 0.7461; C 0.6588 0.8141 0.0271; C 0.1087 0.8038 0.8890; C 0.3359 0.9333 0.5643; C 0.7980 0.9536 0.0459; C 0.3656 0.8139 0.2579; C 0.4404 0.9255 0.2546; C 0.9091 0.8626 0.3143; C 0.8442 0.8935 0.8716; C 0.6748 0.7868 0.7308; C 0.8908 0.7540 0.9970; C 0.1207 0.9964 0.3271; C 0.9244 0.9639 0.4169; C 0.1443 0.8082 0.4422; C 0.3838 0.8582 0.5327; C 0.3025 0.8744 0.9910; C 0.1313 0.9316 0.9022; H 0.6493 0.7678 0.0565; H 0.5613 0.7893 0.1273; H 0.7792 0.7872 0.2137; H 0.4907 0.8319 0.8187; H 0.3934 0.8180 0.9000; H 0.4725 0.7939 0.8305; H 0.9128 0.8003 0.6690; H 0.1116 0.8059 0.7018; H 0.0050 0.8351 0.7193; H 0.2124 0.7653 0.0194; H 0.2529 0.7683 0.8862; H 0.0550 0.7579 0.8433; H 0.2026 0.9444 0.6614; H 0.3968 0.9281 0.7752; H 0.2275 0.9066 0.6517; H 0.4658 0.9675 0.5293; H 0.5522 0.9585 0.7067; H 0.3698 0.9794 0.6157; H 0.8702 0.9986 0.0565; H 0.7439 0.9848 0.8851; H 0.9544 0.9745 0.9911; H 0.6186 0.9434 0.0988; H 0.5461 0.9677 0.9559; H 0.6842 0.9802 0.1280; H 0.4103 0.7831 0.4191; H 0.4624 0.7700 0.3025; H 0.2519 0.7726 0.2472; H 0.5269 0.8508 0.3099; H 0.6271 0.8167 0.3409; H 0.5736 0.8296 0.4566; H 0.5235 0.9215 0.4709; H 0.6857 0.9251 0.4439; H 0.5783 0.8917 0.4060; H 0.3420 0.9660 0.1421; H 0.5454 0.9688 0.2925; H 0.3748 0.9654 0.3101; H 0.7903 0.9040 0.2272; H 0.6660 0.8781 0.2431; H 0.7016 0.8747 0.1082; H 0.8772 0.8683 0.4852; H 0.0027 0.8951 0.4757; H 0.0826 0.8600 0.5414; H 0.6869 0.8622 0.8851; H 0.5813 0.8922 0.7764; H 0.6954 0.8965 0.9598; H 0.8203 0.8554 0.7517; H 0.9373 0.8835 0.7404; H 0.7207 0.8868 0.6495; H 0.6602 0.8336 0.0829; H 0.2226 0.8166 0.9480; H 0.4202 0.9157 0.5787; H 0.7530 0.9367 0.9658; H 0.3400 0.8119 0.1521; H 0.4904 0.9194 0.1913; H 0.8689 0.8399 0.3022; H 0.8433 0.9171 0.8571; H 0.6299 0.8078 0.6782; H 0.5695 0.7744 0.7150; H 0.7246 0.7749 0.6790; H 0.7792 0.7437 0.9804; H 0.9826 0.7546 0.1095; H 0.9375 0.7398 0.9496; H 0.1788 0.9962 0.2678; H 0.2090 0.0051 0.4309; H 0.0168 0.0116 0.2757; H 0.8729 0.9432 0.4224; H 0.8223 0.9792 0.3578; H 0.0019 0.9725 0.5230; H 0.0535 0.7949 0.3535; H 0.2528 0.7945 0.5082; H 0.0930 0.8139 0.5036; H 0.4837 0.8428 0.5957; H 0.3474 0.8675 0.6001; H 0.4339 0.8756 0.5013; H 0.4076 0.8857 0.0000; H 0.2282 0.8657 0.8849; H 0.3512 0.8563 0.0646; H 0.0569 0.9483 0.9106; H 0.0683 0.9251 0.7926; H 0.2484 0.9417 0.9304"}, "gas": {"Hf2(C8H20N2Si)4": {"search": "The learned potential OrbMol-v2 relaxed 72 shaken starts, with any groups turned, and no other isomer tried. DFT relaxed the shape that it has in the crystal's start, and the potential's lowest. The second ended lower, by 0.5 kJ/mol.", "ligand_atoms_at_bonding_distance": "Hf has 5 N (×2)", "dipole_D": 0.62, "structure_Å": "Hf -0.964 -0.362 -1.429; Hf 0.953 0.325 1.441; Si -2.141 -1.752 -3.566; Si 3.044 -0.154 3.247; Si 0.984 1.860 -1.630; Si -2.022 0.285 1.742; N -0.501 -1.727 -2.916; N -2.776 -0.612 -2.385; N 2.567 1.267 2.316; N 1.689 -1.131 2.686; N -0.733 1.672 -1.747; N -0.692 1.316 2.178; N 1.303 0.325 -0.771; N -1.179 -0.876 0.694; C 1.189 -1.777 -4.773; C 0.331 -3.927 -3.791; C -5.186 -1.029 -1.819; C -4.596 0.493 -3.724; C 4.622 2.627 1.765; C 3.276 3.176 3.796; C 0.598 -2.209 4.669; C 2.390 -3.429 3.376; C -1.494 2.901 -3.782; C -1.746 3.943 -1.498; C -0.414 3.738 2.671; C -0.470 2.031 4.537; C 2.637 -1.808 -0.654; C 3.825 0.345 -0.980; C -0.521 -3.278 0.322; C -2.928 -2.695 0.582; C 0.634 -2.449 -3.508; C -4.135 -0.052 -2.365; C 3.215 2.590 2.378; C 1.259 -2.396 3.295; C -1.707 2.629 -2.288; C -0.979 2.397 3.139; C 2.523 -0.410 -1.262; C -1.502 -2.318 0.993; C -3.015 -3.426 -3.491; C -2.217 -1.210 -5.373; C 3.117 0.060 5.121; C 4.737 -0.843 2.766; C 1.825 1.944 -3.321; C 1.560 3.386 -0.690; C -3.388 1.265 0.898; C -2.818 -0.505 3.260; H 0.469 -1.822 -5.603; H 2.115 -2.279 -5.099; H 1.422 -0.720 -4.583; H -0.096 -4.423 -2.905; H 1.255 -4.457 -4.073; H -0.382 -4.037 -4.624; H -5.281 -1.914 -2.466; H -6.172 -0.537 -1.772; H -4.927 -1.373 -0.809; H -3.832 1.143 -4.175; H -5.522 1.077 -3.602; H -4.811 -0.326 -4.429; H 5.312 1.969 2.317; H 5.024 3.652 1.814; H 4.619 2.313 0.714; H 2.302 3.121 4.302; H 3.580 4.234 3.751; H 4.015 2.645 4.415; H 1.335 -1.950 5.443; H 0.091 -3.137 4.982; H -0.146 -1.399 4.630; H 2.865 -3.573 2.393; H 2.000 -4.401 3.720; H 3.167 -3.112 4.091; H -0.558 3.456 -3.955; H -2.323 3.504 -4.190; H -1.441 1.955 -4.343; H -1.855 3.749 -0.420; H -2.596 4.562 -1.827; H -0.826 4.529 -1.649; H 0.683 3.691 2.600; H -0.675 4.543 3.377; H -0.815 4.004 1.680; H 0.615 1.852 4.500; H -0.950 1.110 4.902; H -0.671 2.839 5.260; H 2.768 -1.758 0.441; H 3.509 -2.334 -1.076; H 1.746 -2.414 -0.858; H 3.818 1.365 -1.389; H 4.681 -0.190 -1.426; H 3.987 0.417 0.104; H -0.772 -4.319 0.584; H 0.513 -3.088 0.638; H -0.572 -3.188 -0.779; H -3.046 -2.618 -0.509; H -3.678 -2.038 1.047; H -3.153 -3.731 0.887; H 1.451 -2.440 -2.770; H -4.123 0.808 -1.672; H 2.594 3.280 1.779; H 0.489 -2.830 2.637; H -2.706 2.168 -2.191; H -2.080 2.528 3.216; H 2.429 -0.528 -2.358; H -1.420 -2.469 2.085; H -2.956 -3.879 -2.489; H -2.592 -4.141 -4.214; H -4.081 -3.304 -3.743; H -1.687 -1.941 -6.005; H -1.747 -0.226 -5.526; H -3.253 -1.158 -5.740; H 3.292 -0.918 5.599; H 2.195 0.487 5.541; H 3.960 0.709 5.405; H 4.829 -1.013 1.683; H 4.925 -1.802 3.274; H 5.541 -0.152 3.069; H 1.339 1.268 -4.039; H 1.717 2.969 -3.713; H 2.901 1.718 -3.306; H 1.384 4.291 -1.294; H 2.642 3.332 -0.488; H 1.031 3.518 0.265; H -4.247 0.626 0.637; H -3.031 1.766 -0.013; H -3.758 2.050 1.580; H -2.138 -1.172 3.809; H -3.734 -1.067 3.020; H -3.110 0.307 3.948"}, "HfC16H40N4Si2 (the monomer)": {"search": "The learned potential OrbMol-v2 relaxed 64 shaken starts, with its groups turned and its ligands swung about the metal. DFT relaxed the shape that it has in the crystal's start, and the potential's lowest. The second ended lower, by 27.0 kJ/mol. A longer search with the potential, from another seed, then proposed a form. DFT relaxed that, which gained under 0.3 kJ/mol, if anything.", "net_unpaired_electrons": 0, "ligand_atoms_at_bonding_distance": "Hf has 4 N", "dipole_D": 0.21, "structure_Å": "Hf 0.025 0.054 0.038; Si -1.743 1.701 -1.267; Si 1.746 -1.683 1.288; N -0.045 1.906 -0.825; N -1.915 0.080 -0.585; N 0.656 -0.442 1.917; N 1.355 -1.424 -0.416; C 1.427 3.020 -2.470; C 1.735 3.366 0.009; C -3.439 -1.357 0.693; C -3.124 -1.705 -1.786; C -0.636 -0.939 3.964; C 0.319 1.358 3.545; C 2.292 -1.262 -2.676; C 1.069 -3.343 -1.942; C 0.721 3.116 -1.111; C -3.165 -0.675 -0.651; C 0.521 -0.146 3.341; C 1.973 -2.186 -1.498; C -2.076 1.757 -3.118; C -2.857 2.958 -0.425; C 3.547 -1.314 1.675; C 1.352 -3.422 1.887; H 2.136 2.175 -2.461; H 1.985 3.943 -2.695; H 0.703 2.845 -3.280; H 1.225 3.479 0.977; H 2.333 4.271 -0.183; H 2.427 2.508 0.083; H -2.613 -2.049 0.935; H -4.377 -1.933 0.668; H -3.505 -0.611 1.500; H -2.926 -1.216 -2.752; H -4.076 -2.255 -1.862; H -2.316 -2.431 -1.600; H -1.585 -0.655 3.479; H -0.721 -0.737 5.044; H -0.494 -2.020 3.823; H 1.170 1.923 3.137; H 0.207 1.609 4.611; H -0.595 1.685 3.018; H 1.362 -0.797 -3.048; H 2.758 -1.815 -3.507; H 2.973 -0.456 -2.363; H 1.546 -3.941 -2.736; H 0.118 -2.941 -2.332; H 0.836 -4.007 -1.097; H 0.040 3.994 -1.144; H -4.011 0.016 -0.852; H 1.453 -0.431 3.875; H 2.934 -2.623 -1.149; H -1.421 1.056 -3.659; H -1.909 2.769 -3.525; H -3.123 1.486 -3.335; H -2.697 2.952 0.664; H -3.921 2.740 -0.618; H -2.662 3.978 -0.796; H 3.818 -0.302 1.335; H 3.744 -1.376 2.758; H 4.219 -2.034 1.180; H 1.987 -4.166 1.377; H 0.299 -3.679 1.694; H 1.537 -3.522 2.970"}}}, "run_times": ["r²SCAN single point on a molecule, to choose its spin, in VASP (126 atoms): 159 s on 32 vCPUs (AMD EPYC).", "rev-vdW-DF2 relaxation of a crystal and its cell in VASP, 4 runs (504 atoms): 8,907 to 22,041 s each on 32 vCPUs (Intel Xeon).", "single points on a crystal, up to r²SCAN+rVV10, in VASP (504 atoms): 7,338 s on 32 vCPUs (AMD EPYC).", "rev-vdW-DF2 single point on a molecule in its crystal's shape, in VASP (126 atoms): 553 s on 32 vCPUs (AMD EPYC).", "a search of a molecule's shapes, with the learned potential OrbMol-v2, 3 runs (63 to 126 atoms): 486 to 1,787 s each on 8 vCPUs (AMD EPYC).", "rev-vdW-DF2 relaxation of a molecule in VASP, 2 runs (126 atoms): 1,945 to 2,897 s each on 32 vCPUs (AMD EPYC).", "single points on a molecule, up to r²SCAN+rVV10, in VASP (126 atoms): 768 s on 32 vCPUs (Intel Xeon).", "single points on a molecule, up to PBE0, in VASP (126 atoms): 2,224 s on 32 vCPUs (Intel Xeon).", "r²SCAN single point on a molecule, to choose its spin, in VASP, 2 runs (63 atoms): 104 to 158 s each on 16 vCPUs (AMD EPYC, Intel Xeon).", "rev-vdW-DF2 relaxation of a molecule in VASP, 3 runs (63 atoms): 1,677 to 2,837 s each on 16 vCPUs (AMD EPYC, Intel Xeon).", "single points on a molecule, up to r²SCAN+rVV10, in VASP (63 atoms): 616 s on 16 vCPUs (Intel Xeon).", "single points on a molecule, up to PBE0, in VASP (63 atoms): 1,004 s on 16 vCPUs (AMD EPYC)."]}